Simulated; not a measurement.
{"formula": "BaWO4", "space_group": "I4_1/a", "property": "the electronic and static permittivities, Born charges and optical vibrations at Γ", "method": {"name": "a repeat of the dielectric response, starting from the crystal as relaxed in r²SCAN", "program": "VASP 6.6.1", "run_in": "r²SCAN", "the_first_calculation_was_run_in": "r²SCAN", "as_run": ["VASP calculated the response to a field from finite fields, and the vibrations at Γ from displacements in r²SCAN, for the crystal as our DFT code relaxed it."], "by_quantity": ["birefringence: r²SCAN, of the electrons alone, at long wavelengths; in size", "refractive index: r²SCAN, of the electrons alone, at long wavelengths"], "the_first_calculation_in_general": "Perturbation theory gives the electronic permittivity and, except in most magnets, the Born charges. Where it can't take the ground state's functional, another stands in. Harmonic vibrations give the ions' part. Against measurements, r²SCAN's electronic permittivity was typically 5% off (HSE06's 2%), at worst 31% high or 66% low, and the top frequency 3%. Across 120 crystals, r²SCAN's static permittivity was typically 4% off below 20, and 21% above. Our DFT code gives the electrons' response and force constants. A repeat uses VASP. Our own scripts take slopes where runs give only forces or Berry phases, impose symmetry and sum rules, find the modes, and apply Gonze and Lee's formulas.", "caveats": ["VASP's response to a field is on a fixed k-mesh, and unlike our DFT code's has no test of its own error."]}, "notes": ["VASP calculated the response to a field from finite fields, and the vibrations at Γ from displacements in r²SCAN, for the crystal as our DFT code relaxed it.", "VASP's response to a field is on a fixed k-mesh, and unlike our DFT code's has no test of its own error. We set its finite fields up to 2.5 times as strong as those from which VASP warns of tunnelling."], "values": {"electronic_permittivity": 3.26, "static_permittivity": 8.7, "refractive_index": 1.806, "birefringence": 0.0, "lowest_optical_vibration_at_Γ_in_cm⁻¹": 62, "highest_vibration_at_Γ_without_the_longitudinal_shift_in_cm⁻¹": 946, "highest_vibration_at_Γ_with_the_longitudinal_shift_in_cm⁻¹": 946}, "structure": {"origin_choice": 2, "cell": {"a": 5.644, "c": 12.687}, "sites": [["Ba", "4a", 0, 0.25, 0.125], ["W", "4b", 0, 0.25, 0.625], ["O", "16f", 0.125, 0.0196, 0.7036]], "relaxed_in": "r²SCAN", "starting_structure": "a calculated one from the Materials Project"}, "notes_on_the_results": {"notes": ["Electronic permittivity ε∞, with the ions held: 3.26 in the plane of a and b and 3.26 along c, with a mean of 3.26. Well below the gap and above the vibrations, the mean gives a refractive index of 1.806, and the birefringence is 0.000.", "Born charges in e, as means over directions: Ba +2.99, W +4.02, O −1.75 (principal values −3.22, −1.14 and −0.89).", "Static permittivity, with the ions free and the cell held: 9.27 in the plane of a and b and 7.59 along c, with a mean of 8.71. Of the 5.44 that the ions add to the mean, 2.50 comes from the vibration at 100 cm⁻¹ (kinetic energy 56% O and 35% Ba), 0.87 from that at 115 cm⁻¹ (63% Ba and 31% W) and 0.65 from that at 132 cm⁻¹ (52% O, 29% Ba and 19% W). The polar vibrations' mean frequency, weighted by what each adds and taken over inverse squares, is 123 cm⁻¹.", "Optical vibrations at Γ, without the longitudinal shift, run from 62 to 946 cm⁻¹, and number 33. The lowest one's kinetic energy is 73% W, 15% O and 12% Ba, and the highest one's 100% O. With the field that a long polar wave brings, the polar vibrations reach 910 cm⁻¹ at most, so the highest frequency is still the 946 of one that isn't polar."]}, "run_times": {"this_calculation": ["VASP, r²SCAN finite-field permittivity and Born charges with their ground state (12 atoms, 4×4×4 k-mesh): 49 min on 16 vCPUs (AMD EPYC).", "VASP, r²SCAN forces in one displaced cell for Γ phonons, 10 runs (12 atoms, 4×4×4 k-mesh): 89 s to 2.5 min each on 16 vCPUs, summing to 21 min.", "Together these used 19 vCPU-hours."]}}